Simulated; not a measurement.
{"formula": "Sc3Cu2Al", "space_group": "P4/mmm", "property": "vacancy", "of": {"defect": "Cu vacancy", "charge": 0}, "method": {"name": "r²SCAN supercell, relaxed in a fixed cell", "program": "dft", "known_error": "In 25 pure metals the vacancy's energy was 0.3 eV from the measured one on average and up to 1.1 eV off; no alloy or metallic compound was checked, and of magnetic compounds only two oxides, whose O vacancies were 0.3 and 0.9 eV too high."}, "notes": ["It is in a supercell of 54 atoms that repeats every 9.8 Å.", "In the compound the chemical potential of Cu is at most its element's, and wherever it is lower, the vacancy costs less by as much."], "structure": {"cell": {"a": 3.263, "c": 10.018}, "sites": [["Sc", "1a", 0, 0, 0], ["Sc", "2g", 0, 0, 0.319], ["Cu", "2h", 0.5, 0.5, 0.1664], ["Al", "1d", 0.5, 0.5, 0.5]], "relaxed_in": "r²SCAN", "starting_structure": "a calculated one from the Alexandria database"}, "values": {"formation_energy_with_its_atom_put_in_its_element_eV": 1.12, "the_same_with_no_atom_moved_eV": 1.23, "element_as": "fcc Cu (space group Fm-3m)", "change_of_net_moment_muB": 0.0}, "ground_state": {"method": "r²SCAN", "program": "dft", "energy_above_hull_meV_per_atom": 6, "magnetic_order": "none"}, "notes_on_the_results": {"notes": ["Relaxing moves the nearest atoms: 8 Sc by 0.04 Å inwards on average; 4 Cu by 0.12 Å outwards.", "A learned potential (PET-OMat) gave DFT its first guess, and found no other low minimum by pushing the atoms around this vacancy."]}, "run_times": {"this_property": ["The learned potential PET-OMat, relaxations of a supercell with a vacancy (53 atoms, 1 defect position): 29 s on 16 vCPUs (AMD EPYC).", "r²SCAN relaxation in a fixed cell, 2 runs (3×3×3 k-mesh, 4 steps): 30 s (53 atoms) and 30 s (54 atoms) on 16 vCPUs (AMD EPYC).", "r²SCAN single point, 4 runs (53 atoms): from 24 s (3×3×3 k-mesh) to 78 s (150 k-points) on 16 vCPUs (AMD EPYC), summing to 3.7 min.", "r²SCAN single point, 2 runs (6 atoms): 6 s (243 k-points) and 13 s (1,350 k-points) on 4 vCPUs (AMD EPYC).", "Together these used 85 vCPU-minutes.", "Its runs, timed or not, include those on the perfect crystal, but not any shared ones behind its element's energy."]}}